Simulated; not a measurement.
{"formula": "Sb2Se3", "space_group": "Pnma", "property": "electric field gradients and quadrupole couplings", "method": {"name": "r²SCAN+rVV10", "program": "dft", "known_error": "In our tests on 74 crystals, 83 quadrupole couplings of various elements lay typically 10% from the measured ones, and within 25% four times in five, though small ones can be far off."}, "notes": ["The gradients are for atoms at rest. Vzz is the tensor's principal value of largest size. A coupling is the size of eQVzz/h, for the isotope's tabulated quadrupole moment Q (Stone, IAEA, INDC(NDS)-0833, 2021). A site's number counts its element's sites in the structure's order.", "Spin–orbit coupling is left out, which can move the gradients at and beside Sb. In our tests it moved some heavy elements' by next to nothing, and Bi's in Bi₂Se₃ by over half.", "The remaining notes are on the crystal's structure and ground state.", "A crystal with this formula and space group has been made, but this one began from another, predicted structure, and needn't have the same arrangement of atoms.", "Without spin–orbit coupling, a narrow gap in r²SCAN+rVV10 of a compound of Sb, Te, Hg or Tl can be too wide as well as too narrow."], "caution": "The crystal's structure or ground state is in some doubt; see the notes after the results.", "values": {"sites": {"Sb1": {"Vzz_1e21_V_per_m2": -19.0, "asymmetry": 0.02, "Vzz_axis": "at 50° to its shortest bond (to Se)", "isotope": "121Sb", "quadrupole_coupling_size_MHz": 250, "highest_NQR_line_MHz": 74.9}, "Sb2": {"Vzz_1e21_V_per_m2": -20.5, "asymmetry": 0.07, "Vzz_axis": "at 47° to its shortest bond (to Se)", "isotope": "121Sb", "quadrupole_coupling_size_MHz": 269, "highest_NQR_line_MHz": 80.6}, "Se1": {"Vzz_1e21_V_per_m2": -33.1, "asymmetry": 0.19}, "Se2": {"Vzz_1e21_V_per_m2": -39.9, "asymmetry": 0.19}, "Se3": {"Vzz_1e21_V_per_m2": -33.2, "asymmetry": 0.23}}}, "structure": {"cell": {"a": 12.557, "b": 3.818, "c": 12.446}, "sites": [["Sb", "4c", 0.0339, 0.25, 0.2383], ["Sb", "4c", 0.2453, 0.25, 0.442], ["Se", "4c", 0.1109, 0.25, 0.961], ["Se", "4c", 0.2403, 0.25, 0.2336], ["Se", "4c", 0.485, 0.25, 0.8837]], "relaxed_in": "r²SCAN+rVV10", "starting_structure": "a calculated one from the Alexandria database"}, "ground_state": {"method": "r²SCAN+rVV10", "program": "dft", "energy_above_hull_meV_per_atom": 67, "magnetic_order": "none"}, "notes_on_the_results": {"notes": ["By Löwdin's projections, Sb1's p orbital along the axis of Vzz holds 1.00 electrons, and the two across it 0.79 each on average; Sb2's p orbital along the axis of Vzz holds 1.00 electrons, and the two across it 0.78 each on average. These counts move charge from anions to cations, so they compare only between sites with like neighbours, and to about 0.03 electron. In our tests such counts followed large changes of a gradient, but not always those of about 10%.", "The remaining notes are on the crystal's structure and ground state.", "The crystal lies 67 meV per atom above another structure of this formula, a measured one (COD 1537807) in space group Pnma too but with its atoms arranged differently."]}, "run_times": {"this_property": ["r²SCAN+rVV10 single point with electric field gradients (20 atoms, 90 k-points): 23 s on 16 vCPUs (AMD EPYC).", "r²SCAN+rVV10 single point (20 atoms, 90 k-points): 29 s on 16 vCPUs (AMD EPYC).", "Together these used 14 vCPU-minutes."]}}